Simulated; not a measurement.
{"formula": "SrYAg2", "space_group": "P4/mmm", "property": "Bader charges", "method": {"name": "r²SCAN, with Bader's analysis of the density", "program": "our DFT code", "known_error": "In our tests on over 100 crystals, our DFT code's and VASP's mean charges of an element differed by 0.01 e in the median, and by about 0.3 e at most, in perchlorates, where our DFT code's match a calculation with all the electrons."}, "notes": ["A Bader charge is not an oxidation state: in a salt it's usually smaller, and in an alloy it also counts how the atoms share the space.", "Our own script averages the atoms' charges, and gives any maximum of the density on a bond between two like atoms of a non-metal or metalloid to those atoms.", "Electrons between the atoms, as in an electride, count as an atom's unless the density has a maximum there."], "values": {"mean_charges_e": {"Sr": 1.27, "Y": 1.6, "Ag": -1.44}, "mean_basin_volumes_Å3": {"Sr": 21.6, "Y": 17.3, "Ag": 33.8}}, "structure": {"cell": {"a": 3.745, "c": 7.589}, "sites": [["Sr", "1a", 0, 0, 0], ["Y", "1b", 0, 0, 0.5], ["Ag", "2h", 0.5, 0.5, 0.2916]], "relaxed_in": "r²SCAN", "starting_structure": "a calculated one from the Alexandria database"}, "ground_state": {"method": "r²SCAN", "program": "our DFT code", "energy_above_hull_meV_per_atom": 36, "magnetic_order": "none"}, "run_times": {"this_property": ["Our DFT code, r²SCAN single point with Bader charges (4 atoms, 1,944 k-points): 21 s on 4 vCPUs (AMD EPYC)."]}}